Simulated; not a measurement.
{"formula": "Y6FeGe2", "space_group": "P-62m", "property": "magnetocrystalline anisotropy and orbital moments", "method": {"name": "r²SCAN with spin–orbit coupling, in the projected form, by second variation, summed by tetrahedra", "program": "dft", "known_error": "On 20 ferromagnetic metals in our tests, given their measured structures and orders, it had the measured easy direction for 16 and the anisotropy constant within a factor of two for 10, but another order can reverse its sign. r²SCAN has no unique form for spins that can tilt. On 60 random magnets with small cells, in the DFT code but with smearing, older PAW data and coarser k-meshes, the spin–orbit part in its multicollinear form, which we trust less, differed from the projected form's by a median of 21%, and had the other sign for 6. In the projected form, second variation came within 10% of self-consistent runs for 56 of the 58 of those that had both."}, "notes": ["The anisotropy is for 0 K, and includes the dipolar energy. We haven't tested the orbital moments against measurements.", "An element's sites are numbered as they come in the structure.", "The remaining notes are on the crystal's structure and ground state.", "r²SCAN puts the magnetic metals Cr, Fe and Co too low in energy beside many of their compounds, so one that has been made can seem unstable, most of all where that element is among its competing phases.", "r²SCAN can give a metal moments that are too large, or that the real one lacks, and can choose the wrong order."], "values": {"anisotropy_constant_MJ_per_m3": -0.099, "anisotropy_energy_meV_per_magnetic_atom": -0.14, "easy_plane_at_right_angles_to": "c", "direction_is_clear_of_the_k_point_error": true, "orbital_moments_μB": {"spins along c": {"Y1": -0.012, "Y2": -0.004, "Fe": 0.047}, "spins along a": {"Y1": -0.007, "Y2": -0.007, "Fe": 0.053}}}, "structure": {"cell": {"a": 7.867, "c": 4.309}, "sites": [["Y", "3f", 0.4124, 0, 0], ["Y", "3g", 0.7515, 0, 0.5], ["Fe", "1a", 0, 0, 0], ["Ge", "2d", "1/3", "2/3", 0.5]], "relaxed_in": "r²SCAN", "starting_structure": "a calculated one from the Alexandria database"}, "ground_state": {"method": "r²SCAN", "program": "dft", "energy_above_hull_meV_per_atom": 65, "magnetic_order": "ferrimagnetic"}, "notes_on_the_results": {"notes": ["Spin–orbit coupling is added to the collinear state by second variation. In r²SCAN the spin moments within atomic spheres are Y1 0.27, Y2 0.27, Fe −2.85 μB.", "The spins lie in the plane at right angles to c. Along c they cost 0.143 meV per magnetic atom more, so K = −0.099 MJ/m³, to within about 0.003 from the k-points and how they are summed.", "In meV per magnetic atom, the energy along a less that along c is made of −0.141 from spin–orbit coupling in second variation with smearing, −0.001 from removing the smearing and −0.001 from the dipolar fields between the atoms (without a sample's shape). Half the change in each element's spin–orbit energy is Y −0.015, Fe −0.140, Ge +0.015. That splits what two elements cause together equally between them, and would add up to the first part if second order were exact.", "Orbital moments are means over a site's atoms, projected on orthogonalised (Löwdin) atomic orbitals, in second variation, and positive where parallel to the atom's spin.", "The dipolar part is summed over the spin density of the run without spin–orbit coupling. It leaves out each atom's field on itself, taking an atom to be all the points that lie nearest to it. With touching spheres as the atoms, it would be −0.004 meV per magnetic atom, in place of −0.001.", "In its projected form, r²SCAN sees the spin density only along the direction that is being tested, so a tilt of the spins away from that direction has no exchange field.", "The finest k-mesh has 1,800 points. The directions' energies are summed on it by tetrahedra, which have no smearing but converge more slowly with the k-mesh. The density, the spin and orbital moments and the elements' shares have a Gaussian smearing of 0.1 eV. The PAW data and the cutoff, of 561 eV, are the defaults of the DFT code."]}, "run_times": {"this_property": ["r²SCAN single point (9 atoms, 225 k-points, spin-polarised): 35 s on 4 vCPUs (Intel Xeon).", "NumPy and SciPy, dipolar sum over the spin density: 6 s on 4 vCPUs (Intel Xeon).", "r²SCAN single point with force-theorem magnetic anisotropy, continued from the converged state (9 atoms, 225 k-points, 1,800-point k-mesh for the non-self-consistent bands, spin-polarised): 3.5 min on 4 vCPUs (Intel Xeon).", "Together these used 17 vCPU-minutes."]}}